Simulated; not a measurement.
{"formula": "NiB", "space_group": "Cmcm", "property": "plasma frequency and Fermi velocity", "method": {"name": "r²SCAN", "program": "The DFT code and BoltzTraP2 26.3.1", "known_error": "In our tests on 28 metals, its plasma frequencies missed the measured ones by 13% in the median and were mostly too high, most of all in the magnets Fe and FeSn, at 1.7 and 2.6 times the measured."}, "notes": ["BoltzTraP2 interpolated the bands from 2555 irreducible k-points. The sums over the Fermi surface are at 300 K, without spin–orbit coupling. The plasma frequency is Drude's, unscreened. All electrons are taken to have one mean free path λ, which isn't calculated. Correlations that make electrons heavier are left out."], "structure": {"cell": {"a": 2.917, "b": 7.308, "c": 2.964}, "sites": [["Ni", "4c", 0, 0.1467, 0.25], ["B", "4c", 0, 0.432, 0.25]], "relaxed_in": "r²SCAN", "starting_structure": "a measured one from the Crystallography Open Database"}, "values": {"plasma_frequency_eV": 5.09, "rms_fermi_velocity_1e5_m_per_s": 5.47, "resistivity_times_mean_free_path_1e-16_ohm_m2": 10.9, "lowest_plasma_frequency_eV": 4.3, "highest_plasma_frequency_eV": 5.72, "resistivity_times_mean_free_path_along_best_axis_1e-16_ohm_m2": 8.69, "resistivity_times_mean_free_path_along_worst_axis_1e-16_ohm_m2": 14.3}, "ground_state": {"method": "r²SCAN", "program": "dft", "energy_above_hull_meV_per_atom": 2, "magnetic_order": "none"}, "notes_on_the_results": {"notes": ["The plasma frequency is 5.72 eV along c, 5.14 along b and 4.30 along a, with a root mean square of 5.09.", "The resistivity times λ is 8.69 × 10⁻¹⁶ Ω m² along c, 11.0 along b and 14.3 along a, with a harmonic mean of 10.9."]}, "run_times": {"this_property": ["r²SCAN single point with band energies, 4 runs (4 atoms, 1,440 k-points): from 6 s (bands at 375 k-points) to 10 s (bands at 980 k-points) on 4 vCPUs (AMD EPYC), summing to 30 s.", "r²SCAN single point with band energies (4 atoms, 1,440 k-points, bands at 2,555 k-points): 10 s on 16 vCPUs (Intel Xeon).", "BoltzTraP2, band interpolation and Boltzmann transport, 3 runs (4 atoms, 2 bands): from 7 s (375 irreducible k-points) to 40 s (2,555 irreducible k-points) on 4 vCPUs (AMD EPYC), summing to 55 s.", "Together these used 8.3 vCPU-minutes."]}}